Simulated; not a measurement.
{"property": "hyperfine couplings of a paramagnetic defect, as ESR and ENDOR would see them", "host": "4H-SiC", "formula": "SiC", "defect": "Be on a site of Si next to vanadium (V, which isn't a vacancy) on a site of Si", "symbol": "Be_Si–V_Si", "charge": 0, "spin_S": "1/2", "lies_on": "the hexagonal site of Si and the quasi-cubic site of Si", "method": "Every coupling is calculated by DFT, and not measured, in the plane-wave PAW program VASP 6.6.1 (a patched build), with the tensors as in Szász, Hornos, Marsman and Gali (Phys. Rev. B 88, 075202). Each is under its method's name: the screened hybrid HSE06; DD-PBE0, an unscreened hybrid with a share of 1/ε∞ = 0.151 of exact exchange (with ε∞ from r²SCAN in our DFT code); the meta-GGA r²SCAN; or the GGA PBEsol. With less exact exchange a trapped carrier tends to spread further. The cell has 160 sites, on r²SCAN's lattice from our DFT code, with the Γ point alone, a cutoff of 400 eV and the PAW files Be_sv, C, Si_GW and V_pv. The starting structure and the spin came from an earlier search over sites, shapes and spins, in r²SCAN and HSE06 in our DFT code. HSE06 relaxed it at that spin, aiming at forces under 0.05 eV/Å. Each method was then made self-consistent at that one structure and spin, from HSE06's orbitals. To show the one k-point's error, which is probably smaller in the hybrids, PBEsol was also run on a 2×2×2 Monkhorst–Pack mesh. The contact term includes VASP's perturbative term for the core's polarisation at C and V, which VASP finds with a GGA's potential in every method. It leaves out the frozen core's polarisation at Si. The calculation is scalar-relativistic, with no spin–orbit coupling, and so has no g shift and no orbital term. It has no vibrations either. Nuclear spins, moments and abundances are from EasySpin's table, after Stone (IAEA INDC(NDS)-0658 and 0650). For V the quadrupole moment is from Stone's later table (INDC(NDS)-0833).", "lab_check": "For nuclei other than transition-metal guests' own, the method passed its check against 73 measured couplings of 45 centres: HSE06's median error in a coupling's size was 7%, with 65 within 30%. DD-PBE0's was 7%, r²SCAN's 10% and PBEsol's 19%. HSE06's median error in 16 measured quadrupole couplings' sizes was 8%, and 58 of 71 centres had the point group of their source's model. Signs weren't checked, and many of the measured values were read from abstracts or from others' tables. Another 8 measured centres have no finished calculation.", "known_error": "In tests in HSE06 on a few centres, the largest coupling of the atom with the most spin changed by up to 7% in a cell twice as large (5 centres, in SiC, AlN, Si₃N₄ and HfO₂), by up to 3% with a higher cutoff and finer grids (9 centres), and by under 1% when relaxed further (10). In the first two of those tests, weaker couplings changed by up to 11% and 6%. All of those were at the Γ point. For five more centres in smaller cells of InGaZnO₄, In₂O₃ and ZnO, three of them at a mean-value point, the higher cutoff and finer grids changed none by over 4%. In narrower gaps the spin reaches further, and the errors are larger: for Se⁺ in Si, in PBEsol, 512 sites on a mesh changed the nearest Si's coupling by about 20%, and a weaker one by over a factor of two. Each PAW file was tested on a few small radicals or free ions, against all-electron X2C in PySCF in the same functional, with the coupling's operator by our own code. Each isotope below has VASP's error in a for the worst test with s-like spin, and for the worst with pure p or d spin, whose a comes from polarisation alone, where there was such a test. Those errors are percentages of the all-electron HSE06 value, and a positive one lies on the side away from zero. With p or d spin, much of r²SCAN's and PBEsol's difference from HSE06 in a is this error in the core's treatment, so b and the atoms' spins compare the functionals more fairly. The field gradients weren't tested in that way. Quadrupole couplings of B, Zn, Ga, Ge and In may be somewhat off. Searching 61 defects again, with three times the random moves, found a lower state at 7 of their 183 stable charges (4%).", "definitions": "Couplings are for H = S·A·I, with the state's whole spin S, and include the sign of the isotope's magnetic moment. The isotropic part a is the contact term. The axial part b is half of the dipolar principal value of largest size, so an axial tensor has a + 2b along its axis and a − b across it. At g = 2, 28.0 MHz splits a line by 1 mT. Vzz is the electric field gradient's principal value of largest size, and η is |Vxx − Vyy|/|Vzz|. In the methods other than HSE06, b and Vzz are from the principal values whose axes lie nearest to HSE06's. An atom's spin is the net spin, in electrons, of all the space that is nearer to it than to any other atom, so a vacancy's is shared among its neighbours. The parts by angular momentum are those within its PAW sphere, which misses much of a diffuse orbital and can take in some of a neighbour's. Places are in Å from the defect's middle. They and the axes are in the Cartesian frame of the primitive cell below. A small v is a vacancy.", "notes": ["The quadrupole coupling of Be may be somewhat too large, through its PAW file.", "In r²SCAN the a of Be is a little rough. "], "structure_in_HSE06": {"in_words": "One Be lies on a 4-fold site of Si, with 4 C at 1.81 to 2.26 Å. One V lies on a 4-fold site of Si, with 4 C at 1.85 to 1.97 Å. Those two atoms are 2.89 Å apart.", "atoms_as_element_x_y_z_spin": ["Be 0.75 0.33 -1.19 0.06", "V -0.75 -0.33 1.19 0.01", "C -0.78 -0.34 -1.86 0.03", "C 2.31 -0.33 -1.86 0.07", "C 0.80 0.56 0.69 0.01", "C -2.35 0.59 0.64 0.00", "C -0.76 -2.17 0.64 0.00", "C -0.77 -0.34 3.16 0.00", "C 0.77 2.47 -1.92 0.55"]}, "spin_on_all_atoms_by_element": {"HSE06": {"Be": 0.06, "C": 0.89, "Si": 0.04, "V": 0.01}, "DD-PBE0": {"Be": 0.06, "C": 0.88, "Si": 0.05, "V": 0.01}, "r²SCAN": {"Be": 0.05, "C": 0.9, "Si": 0.04, "V": 0.01}, "PBEsol": {"Be": 0.06, "C": 0.86, "Si": 0.07, "V": 0.01}, "PBEsol on the mesh": {"Be": 0.06, "C": 0.84, "Si": 0.08, "V": 0.02}}, "isotopes": {"⁹Be": {"I": "3/2", "γ/2π_MHz/T": -5.983, "Q_barn": 0.0529, "natural_abundance_percent": 100.0, "tests_on_radicals": {"with s-like spin": {"all_electron_a_in_HSE06_MHz": -180, "VASP's_error_percent": {"HSE06": 0, "r²SCAN": -8, "PBEsol": 1}}, "VASP's_error_in_b_in_HSE06_percent": -4}}, "⁵¹V": {"I": "7/2", "γ/2π_MHz/T": 11.213, "Q_barn": -0.052, "natural_abundance_percent": 99.75, "tests_on_radicals": {"with pure d spin": {"all_electron_a_in_HSE06_MHz": -278, "VASP's_error_percent": {"HSE06": 1, "PBEsol": 5}}}}, "¹³C": {"I": "1/2", "γ/2π_MHz/T": 10.708, "natural_abundance_percent": 1.07, "tests_on_radicals": {"with s-like spin": {"all_electron_a_in_HSE06_MHz": 288, "VASP's_error_percent": {"HSE06": 1, "r²SCAN": 9, "PBEsol": 5}}, "with pure p spin": {"all_electron_a_in_HSE06_MHz": 83.2, "VASP's_error_percent": {"HSE06": 5, "r²SCAN": 40, "PBEsol": 19}}, "VASP's_error_in_b_in_HSE06_percent": 3}}, "²⁹Si": {"I": "1/2", "γ/2π_MHz/T": -8.465, "natural_abundance_percent": 4.6832, "tests_on_radicals": {"with s-like spin": {"all_electron_a_in_HSE06_MHz": -416, "VASP's_error_percent": {"HSE06": 1, "r²SCAN": -5, "PBEsol": 2}}, "with pure p spin": {"all_electron_a_in_HSE06_MHz": -145, "VASP's_error_percent": {"HSE06": 3, "r²SCAN": -15, "PBEsol": 8}}, "VASP's_error_in_b_in_HSE06_percent": -1}}}, "about_the_shells": "No symmetry was imposed on the runs. The approximate point group has those of the crystal's operations that keep the nearby atoms within 0.07 Å (0.2 Å in a flexible network, if its bonds match), and the main spins and their couplings within 15%, in HSE06 or on a mesh if one was run. Spins and tensors are averaged over it, since the supercell and its k-point often have less symmetry than the defect. Where they split like nuclei by more than that, the group found is too low. A shell is the nuclei of one element that lie about as far from the defect's middle and whose principal values match within about 5% of the largest, by symmetry or by chance. Its values are their mean, and its place, neighbours and axis are those of one of them. Only the defect's own atoms, those with the most spin and the most strongly coupled are given, and none that lies nearly as close to the defect's image in the next cell. The values are for one frozen structure, whose spin can be gathered on fewer atoms than ESR finds. A real centre that hops or tunnels between like distortions shows their average, and one on another of the host's sites may differ.", "approximate_point_group": "C1", "shells": [{"nucleus": "⁹Be", "count": 1, "role": "the defect's own", "place_Å": "0.75 0.33 -1.19", "from_the_nearest_atom_with_the_most_spin_Å": 2.26, "neighbours": "3 C at 1.81 to 1.89 Å", "spin_on_each_atom": {"HSE06": 0.061, "DD-PBE0": 0.059, "r²SCAN": 0.054, "PBEsol": 0.055, "PBEsol on the mesh": 0.058}, "spin_in_its_sphere_in_HSE06": {"s": -0.002, "p": 0.024}, "isotropic_a_MHz": {"HSE06": 4.12, "DD-PBE0": 3.14, "r²SCAN": 4.78, "PBEsol": 1.04, "PBEsol on the mesh": 0.88}, "axial_b_MHz": {"HSE06": -1.59, "DD-PBE0": -1.49, "r²SCAN": -1.47, "PBEsol": -1.2, "PBEsol on the mesh": -1.26}, "principal_values_in_HSE06_MHz": [5.9, 5.53, 0.94], "axis_of_b_in_HSE06": "-0.11 0.97 -0.20", "quadrupole_coupling_eQVzz/h_MHz": {"HSE06": 1.5, "DD-PBE0": 1.44, "r²SCAN": 1.42, "PBEsol": 1.29, "PBEsol on the mesh": 1.32}, "η_in_HSE06": 0.56}, {"nucleus": "⁵¹V", "count": 1, "role": "the defect's own", "place_Å": "-0.75 -0.33 1.19", "from_the_nearest_atom_with_the_most_spin_Å": 4.45, "neighbours": "4 C at 1.85 to 1.97 Å", "spin_on_each_atom": {"HSE06": 0.011, "DD-PBE0": 0.011, "r²SCAN": 0.01, "PBEsol": 0.012, "PBEsol on the mesh": 0.017}, "spin_in_its_sphere_in_HSE06": {"p": 0.001, "d": 0.009}, "isotropic_a_MHz": {"HSE06": -0.19, "DD-PBE0": -0.18, "r²SCAN": 0.29, "PBEsol": -0.13, "PBEsol on the mesh": 0.17}, "core's_part_of_a_in_HSE06_MHz": -2.4, "axial_b_MHz": {"HSE06": 1.7, "DD-PBE0": 1.74, "r²SCAN": 1.74, "PBEsol": 1.86, "PBEsol on the mesh": 2.15}, "principal_values_in_HSE06_MHz": [3.21, -2.87, -0.91], "axis_of_b_in_HSE06": "0.88 -0.23 0.41", "quadrupole_coupling_eQVzz/h_MHz": {"HSE06": -4.41, "DD-PBE0": -4.48, "r²SCAN": -4.5, "PBEsol": -4.57, "PBEsol on the mesh": -4.54}, "η_in_HSE06": 0.65}, {"nucleus": "¹³C", "count": 1, "role": "the one with the most spin in HSE06", "place_Å": "0.77 2.47 -1.92", "neighbours": "3 Si at 1.86 Å", "spin_on_each_atom": {"HSE06": 0.551, "DD-PBE0": 0.51, "r²SCAN": 0.525, "PBEsol": 0.405, "PBEsol on the mesh": 0.424}, "spin_in_its_sphere_in_HSE06": {"s": 0.019, "p": 0.286}, "isotropic_a_MHz": {"HSE06": 67.1, "DD-PBE0": 57.9, "r²SCAN": 102, "PBEsol": 43.1, "PBEsol on the mesh": 47.2}, "core's_part_of_a_in_HSE06_MHz": -57.8, "axial_b_MHz": {"HSE06": 50.6, "DD-PBE0": 47.4, "r²SCAN": 49.9, "PBEsol": 37.1, "PBEsol on the mesh": 38.6}, "principal_values_in_HSE06_MHz": [168, 16.6, 16.5], "axis_of_b_in_HSE06": "-0.04 0.96 -0.28"}, {"nucleus": "¹³C", "count": 1, "place_Å": "2.31 -0.33 -1.86", "from_the_nearest_atom_with_the_most_spin_Å": 3.19, "neighbours": "1 Be at 1.82 Å and 3 Si at 1.85 to 1.87 Å", "spin_on_each_atom": {"HSE06": 0.073, "DD-PBE0": 0.079, "r²SCAN": 0.077, "PBEsol": 0.085, "PBEsol on the mesh": 0.063}, "spin_in_its_sphere_in_HSE06": {"s": 0.004, "p": 0.044}, "isotropic_a_MHz": {"HSE06": 15.4, "DD-PBE0": 13.9, "r²SCAN": 20.6, "PBEsol": 11.2, "PBEsol on the mesh": 10.8}, "core's_part_of_a_in_HSE06_MHz": -8.76, "axial_b_MHz": {"PBEsol": 8.93, "PBEsol on the mesh": 6.48}, "principal_values_in_HSE06_MHz": [31.4, 7.43, 7.26], "axis_of_b_in_HSE06": "-0.50 0.86 0.04"}, {"nucleus": "²⁹Si", "count": 1, "place_Å": "-0.79 3.21 -1.23", "from_the_nearest_atom_with_the_most_spin_Å": 1.86, "neighbours": "4 C at 1.86 to 1.90 Å", "spin_on_each_atom": {"HSE06": 0.007, "DD-PBE0": 0.008, "r²SCAN": 0.004, "PBEsol": 0.011, "PBEsol on the mesh": 0.011}, "spin_in_its_sphere_in_HSE06": {"s": -0.003, "p": -0.004, "d": 0.01}, "isotropic_a_MHz": {"HSE06": 27.7, "DD-PBE0": 24.5, "r²SCAN": 25.5, "PBEsol": 16.9, "PBEsol on the mesh": 14.8}, "axial_b_MHz": {"HSE06": -1.33, "DD-PBE0": -1.35, "r²SCAN": -1.26, "PBEsol": -1.27, "PBEsol on the mesh": -0.8}, "principal_values_in_HSE06_MHz": [29.9, 28.1, 25.1], "axis_of_b_in_HSE06": "0.79 -0.52 -0.32"}, {"nucleus": "²⁹Si", "count": 1, "place_Å": "2.33 3.21 -1.23", "from_the_nearest_atom_with_the_most_spin_Å": 1.86, "neighbours": "4 C at 1.86 to 1.90 Å", "spin_on_each_atom": {"HSE06": 0.005, "DD-PBE0": 0.006, "r²SCAN": 0.003, "PBEsol": 0.008, "PBEsol on the mesh": 0.009}, "spin_in_its_sphere_in_HSE06": {"s": -0.003, "p": -0.006, "d": 0.009}, "isotropic_a_MHz": {"HSE06": 25.3, "DD-PBE0": 22.4, "r²SCAN": 24.0, "PBEsol": 16.1, "PBEsol on the mesh": 16.4}, "axial_b_MHz": {"HSE06": 0.76, "DD-PBE0": 0.62, "r²SCAN": 0.69, "PBEsol": 0.25, "PBEsol on the mesh": 0.33}, "principal_values_in_HSE06_MHz": [26.8, 25.0, 24.1], "axis_of_b_in_HSE06": "-0.14 0.92 -0.36"}, {"nucleus": "¹³C", "count": 1, "place_Å": "-0.77 5.00 -1.87", "from_the_nearest_atom_with_the_most_spin_Å": 2.97, "neighbours": "4 Si at 1.89 to 1.90 Å", "spin_on_each_atom": {"HSE06": 0.063, "DD-PBE0": 0.065, "r²SCAN": 0.066, "PBEsol": 0.067, "PBEsol on the mesh": 0.054}, "spin_in_its_sphere_in_HSE06": {"s": 0.003, "p": 0.039}, "isotropic_a_MHz": {"r²SCAN": 16.4, "PBEsol": 8.05, "PBEsol on the mesh": 11.1}, "core's_part_of_a_in_HSE06_MHz": -7.92, "axial_b_MHz": {"HSE06": 7.21, "DD-PBE0": 7.45, "r²SCAN": 7.55, "PBEsol": 7.41, "PBEsol on the mesh": 5.73}, "principal_values_in_HSE06_MHz": [26.5, 5.02, 4.85], "axis_of_b_in_HSE06": "-0.31 0.94 -0.12"}, {"nucleus": "²⁹Si", "count": 1, "place_Å": "0.77 2.32 -3.78", "from_the_nearest_atom_with_the_most_spin_Å": 1.86, "neighbours": "4 C at 1.86 to 1.90 Å", "spin_on_each_atom": {"HSE06": 0.003, "DD-PBE0": 0.004, "r²SCAN": 0.001, "PBEsol": 0.006, "PBEsol on the mesh": 0.007}, "spin_in_its_sphere_in_HSE06": {"s": -0.003, "p": -0.007, "d": 0.008}, "isotropic_a_MHz": {"HSE06": 24.5, "DD-PBE0": 21.7, "r²SCAN": 23.2, "PBEsol": 15.8, "PBEsol on the mesh": 16.2}, "axial_b_MHz": {"HSE06": 0.5, "DD-PBE0": 0.38, "r²SCAN": 0.46, "PBEsol": -0.16, "PBEsol on the mesh": -0.27}, "principal_values_in_HSE06_MHz": [25.5, 24.1, 23.9], "axis_of_b_in_HSE06": "-0.01 0.98 -0.18"}], "agreement_between_methods": {"about": "Each is against HSE06. The overlap is 1 − Σ|s − s′|/Σ(|s| + |s′|) over all atoms, and is 1 where their spins are the same. The counts and the mean are over the shells above that have a principal value of 5 MHz or more in HSE06, and the mean is of the changes' sizes, in the principal value whose axis lies nearest to that of HSE06's largest.", "DD-PBE0": {"overlap_of_the_atoms'_spins": 0.96, "shells_with_the_same_sign_of_a": "7 of 7", "same_strongest_shell": true, "mean_change_in_the_largest_principal_value_percent": 10}, "r²SCAN": {"overlap_of_the_atoms'_spins": 0.96, "shells_with_the_same_sign_of_a": "7 of 7", "same_strongest_shell": true, "mean_change_in_the_largest_principal_value_percent": 12}, "PBEsol": {"overlap_of_the_atoms'_spins": 0.85, "shells_with_the_same_sign_of_a": "7 of 7", "same_strongest_shell": true, "mean_change_in_the_largest_principal_value_percent": 32}}, "host_crystal": {"space_group": "P6_3mc", "primitive_cell_Å": ["3.0779 0.0000 0.0000", "-1.5390 2.6655 0.0000", "0.0000 0.0000 10.0772"], "supercell_matrix": [[0, 4, 0], [2, -1, -1], [-5, -2, 0]], "nearest_image_Å": 12.3}, "run_times": ["a rough start in PBEsol or PBEsol+U, an HSE06 relaxation, and the couplings in HSE06 and then in the three other methods, and in PBEsol on a mesh, in VASP (160 atoms): 22,282 s on 16 vCPUs (AMD EPYC)."]}